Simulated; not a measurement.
{"formula": "NdB4", "space_group": "P4/mbm", "property": "Bader charges", "method": {"name": "r²SCAN, with Bader's analysis of the density", "program": "our DFT code", "known_error": "In our tests on ten compounds of lanthanides with 4f in the core, our DFT code's charge on the lanthanide was 0.03 to 0.08 e higher than VASP's, and no other element's differed by more."}, "notes": ["Sites are numbered by element in the order of the structure's list, and are given only where an element's atoms differ by 0.05 e or more.", "A Bader charge is not an oxidation state: in a salt it's usually smaller, and in an alloy it also counts how the atoms share the space.", "Our own script averages the atoms' charges, and gives any maximum of the density on a bond between two like atoms of a non-metal or metalloid to those atoms.", "Electrons between the atoms, as in an electride, count as an atom's unless the density has a maximum there.", "The remaining notes are on the crystal's structure and ground state.", "Nd is calculated as trivalent, with its 4f electrons held in the core, so their moment and levels are left out. Its PAW file is pslibrary's, regenerated with an added f projector that was set by agreement with VASP."], "structure": {"cell": {"a": 7.239, "c": 4.12}, "sites": [["Nd", "4g", 0.1824, 0.6824, 0], ["B", "4e", 0, 0, 0.2051], ["B", "4h", 0.4117, 0.9117, 0.5], ["B", "8j", 0.0388, 0.1737, 0.5]], "relaxed_in": "r²SCAN", "starting_structure": "a measured one from the Crystallography Open Database"}, "values": {"mean_charges_e": {"Nd": 1.64, "B": -0.41}, "charges_of_unlike_sites_e": {"B1": -0.43, "B2": -0.36, "B3": -0.42}, "mean_basin_volumes_Å3": {"Nd": 17.5, "B": 9.1}}, "ground_state": {"method": "r²SCAN", "program": "our DFT code", "energy_above_hull_meV_per_atom": 0, "magnetic_order_without_4f_moments": "none"}, "run_times": {"this_property": ["Our DFT code, r²SCAN single point with Bader charges (20 atoms, 400 k-points): 15 s on 16 vCPUs (AMD EPYC)."]}}